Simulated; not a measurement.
{"film": "amorphous In–Ga–Zn oxide (In:Ga:Zn = 2:1:3)", "defect": "an added water molecule", "method": "Plane-wave PAW DFT in our DFT code, at the one k-point (¼, ¼, ¼) and at the film's own fixed lattice. r²SCAN found the structures, with the middle of a smooth cutoff at 330 eV in the searches and then at 540 eV. HSE06, DD-PBE0 and HISS are single points at those structures, at 510 eV. DD-PBE0 has 1/ε∞ = 0.26 of exact exchange, by the film's calculated ε∞, and HISS is a double range-separated hybrid. An even number of electrons was relaxed without spin, and then tested for a lower magnetic state in r²SCAN, but not in the hybrids. \"HSE06, relaxed\" is no single point, but has each structure converged again in HSE06. At each charge DFT relaxed starting structures about the site. Where a first round of those gave a form of the wanted sort, with an even number of electrons, a learned potential proposed more. The lowest form of that sort was taken, which needn't be the lowest in the cell. Where hops were searched, it then settled, step by step, into any lower minimum that it reaches with its charge kept, either over less than 0.2 eV or, if that minimum is no hop away, by a way no higher than its lowest hop. The film wasn't annealed about it. Only the neutral molecule was searched, whole or split into two hydroxyls. For those, each H in turn was also tried on every O within 6 Å of the chosen one, so they needn't be neighbours. The first starts lay within about 3.5 Å of the chosen O, and were followed wherever they relaxed to. No dispersion correction was added, which would lower a molecule's energy in the film. Its turning and rattling are treated as harmonic vibrations, which is crude in a wide void. A formation energy counts from the free molecule at rest. A site that has no such form, as one that traps nothing, has no value. Two sites that lead to one form count once. Each quantity is over the sites that have it in all the methods shown, if there are at least four, and a method that lacks over a fifth of its sites isn't shown. Any groups are by the metals about the defect's anion, or for a level or a filling about the O that was taken out.", "film's_making": "The film is modelled by 7 cubic, periodic and stoichiometric cells of 162 atoms, with no surface and no hydrogen of their own. A learned potential cooled each from a melt, at 10 K/ps from 1,900 to 700 K, at no pressure. 3 more of this film's cells were dropped for beginning to crystallise. r²SCAN relaxed the cells to zero pressure, though a cube keeps a shear stress of about 1 GPa, and aged them: it put a vacancy (neutral, and +2) or a proton at each O, or a hydride beside each metal atom, relaxed, undid that and relaxed again, and kept any form that was over 0.04 eV lower with no O–O or metal–metal bond. A wider search can still find lower ones. A sputtered or ALD film isn't made so, and its structure may differ.", "known_errors": {"levels": "At 30 sites of ten such defects in three compositions, r²SCAN's search was repeated with up to twice the starts and other random shakes. Of their 55 forms, 51 kept their energy within 0.05 eV. The other four differed by 0.3 to 0.5 eV (20 to 35% of r²SCAN's mean gap), two each way, so a search can miss a lower form. In cells four times as large, relaxed again in r²SCAN at the lower cutoff and with no new search, 55 formation energies moved by 0.13 eV, and 39 levels by 0.12 (root mean squares; both about 9% of that gap). Those of charged added O, of two holes and of two trapped electrons moved by up to 0.5. At the same structures, 16 r²SCAN levels differed in VASP by 0.04 eV, and 47 formation energies by 0.08 (root mean squares; 3 and 6% of that gap)."}, "lab_check": {"levels": "No energy or level of this defect in an amorphous film was compared with a measurement, so those and their trends with composition are unchecked. In crystals, the enthalpies of making Zn(OH)₂, GaOOH and In(OH)₃ from their metals' oxides and water vapour were compared with measured ones, at 298 K and with r²SCAN's harmonic modes. HSE06's were 20% off (0.14 eV for each H₂O; a root mean square), within our bar of 0.2 eV, DD-PBE0's 19%, HISS's 18% and r²SCAN's 6%. HSE06's changes between metals were off by 97% of the measured changes (0.2 eV), which misses our bar of 50%, mostly as it binds GaOOH's water too weakly. The other hybrids' were about as far off, and r²SCAN's by 25%."}, "density_g/cm³": 6.06, "sites": "7 in 7 cells, each an O that was chosen beside its cell's widest void", "mean_gap_eV": {"r²SCAN": 1.09, "HSE06": 2.19, "DD-PBE0": 2.98, "HISS": 3.1, "HSE06, relaxed": 2.25}, "the formation energy at charge 0, as two hydroxyls, in eV": {"sites": 7, "mean": {"r²SCAN": -1.21, "HSE06": -0.96, "DD-PBE0": -1.0, "HISS": -1.21, "HSE06, relaxed": -0.95}, "standard_deviation": {"r²SCAN": 0.33, "HSE06": 0.32, "DD-PBE0": 0.33, "HISS": 0.36, "HSE06, relaxed": 0.32}, "least": {"r²SCAN": -1.83, "HSE06": -1.54, "DD-PBE0": -1.57, "HISS": -1.73, "HSE06, relaxed": -1.53}, "most": {"r²SCAN": -0.81, "HSE06": -0.61, "DD-PBE0": -0.64, "HISS": -0.84, "HSE06, relaxed": -0.62}}, "the formation energy at charge 0, as a whole molecule, in eV": {"sites": 6, "mean": {"r²SCAN": -0.48, "HSE06": -0.17, "DD-PBE0": -0.19, "HISS": -0.28, "HSE06, relaxed": -0.16}, "standard_deviation": {"r²SCAN": 0.33, "HSE06": 0.36, "DD-PBE0": 0.36, "HISS": 0.39, "HSE06, relaxed": 0.35}, "least": {"r²SCAN": -0.8, "HSE06": -0.51, "DD-PBE0": -0.53, "HISS": -0.63, "HSE06, relaxed": -0.51}, "most": {"r²SCAN": 0.09, "HSE06": 0.43, "DD-PBE0": 0.41, "HISS": 0.41, "HSE06, relaxed": 0.43}}, "the energy of the lowest two hydroxyls over the lowest whole molecule's, in eV": {"sites": 6, "mean": {"r²SCAN": -0.79, "HSE06": -0.85, "DD-PBE0": -0.86, "HISS": -0.99, "HSE06, relaxed": -0.85}, "standard_deviation": {"r²SCAN": 0.49, "HSE06": 0.54, "DD-PBE0": 0.55, "HISS": 0.65, "HSE06, relaxed": 0.55}, "least": {"r²SCAN": -1.52, "HSE06": -1.71, "DD-PBE0": -1.74, "HISS": -2.1, "HSE06, relaxed": -1.71}, "most": {"r²SCAN": -0.27, "HSE06": -0.25, "DD-PBE0": -0.26, "HISS": -0.27, "HSE06, relaxed": -0.25}}}